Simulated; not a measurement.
{"formula": "NiCrSe2", "space_group": "P2_1/c", "property": "Bader charges", "method": {"name": "r²SCAN+rVV10, with Bader's analysis of the density", "program": "our DFT code", "known_error": "In our tests on over 100 crystals, our DFT code's and VASP's mean charges of an element differed by 0.01 e in the median, and by about 0.3 e at most, in perchlorates, where our DFT code's match a calculation with all the electrons."}, "notes": ["A Bader charge is not an oxidation state: in a salt it's usually smaller, and in an alloy it also counts how the atoms share the space.", "Our own script averages the atoms' charges, and gives any maximum of the density on a bond between two like atoms of a non-metal or metalloid to those atoms.", "Electrons between the atoms, as in an electride, count as an atom's unless the density has a maximum there.", "The remaining notes are on the crystal's structure and ground state.", "r²SCAN+rVV10 can give a metal moments that are too large, or that the real one lacks, and can choose the wrong order."], "caution": "The crystal's structure or ground state is in some doubt; see the notes after the results.", "structure": {"cell": {"a": 7.36, "b": 6.107, "c": 7.746, "beta": 119.26}, "sites": [["Ni", "4e", 0.141, 0.1362, 0.0662], ["Cr", "4e", 0.034, 0.5343, 0.8207], ["Se", "4e", 0.2033, 0.7482, 0.1445], ["Se", "4e", 0.3088, 0.2483, 0.3948]], "relaxed_in": "r²SCAN+rVV10", "starting_structure": "a calculated one from the Alexandria database"}, "values": {"mean_charges_e": {"Ni": 0.22, "Cr": 1.09, "Se": -0.65}, "mean_basin_volumes_Å3": {"Ni": 11.9, "Cr": 10.9, "Se": 26.5}}, "ground_state": {"method": "r²SCAN+rVV10", "program": "our DFT code", "energy_above_hull_meV_per_atom": 153, "magnetic_order": "antiferromagnetic"}, "notes_on_the_results": {"notes": ["The remaining notes are on the crystal's structure and ground state.", "The ground state's bands, in r²SCAN+rVV10, touch or overlap only slightly, and that functional can close a real gap."]}, "run_times": {"this_property": ["Our DFT code, r²SCAN+rVV10 single point with Bader charges (32 atoms, 150 k-points, spin-polarised): 4.7 min on 16 vCPUs (Intel Xeon)."]}}